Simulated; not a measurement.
{"formula": "BaMo6Se6", "space_group": "P-6", "property": "band gap", "method": {"name": "HSE06, without phonons or spin–orbit coupling", "program": "dft", "known_error": "In our tests HSE06 closed several narrow gaps, of up to 0.3 eV, and an optical one of 0.75 eV. A zero can also be false where the real crystal has a lower symmetry."}, "notes": ["The calculation keeps the crystal's symmetry, so it could miss a gap that needs orbitals or charges to order, or atoms to pair."], "caution": "The crystal's structure or ground state is in some doubt; see the notes after the results.", "values": {"band_gap_eV": 0.0}, "structure": {"cell": {"a": 9.003, "c": 4.493}, "sites": [["Ba", "1a", 0, 0, 0], ["Mo", "3j", 0.1831, 0.4853, 0], ["Mo", "3k", 0.1498, 0.6352, 0.5], ["Se", "3j", 0.3974, 0.3669, 0], ["Se", "3k", 0.0321, 0.3001, 0.5]], "relaxed_in": "r²SCAN", "starting_structure": "a guess, made by putting other elements into another crystal's structure, and relaxing or resizing it with learned potentials"}, "ground_state": {"method": "r²SCAN", "program": "dft", "energy_above_hull_meV_per_atom": 0, "band_gap_eV": 0.0, "magnetic_order": "none"}, "notes_on_the_results": {"notes": ["The bands touch, cross or nearly do, so any gap is under 0.05 eV.", "The band edges aren't followed once the gap has closed, so how far the bands overlap or have crossed is unknown.", "The remaining notes are on the crystal's structure and ground state.", "The ground state's bands, in r²SCAN, touch or overlap only slightly, and that functional can close a real gap."]}, "run_times": {"this_property": ["HSE06 single point with band energies (13 atoms, 54 k-points, bands at 3 k-points): 73 s on 16 vCPUs (AMD EPYC).", "HSE06 single point (13 atoms, 54 k-points): 46 s on 16 vCPUs (AMD EPYC).", "Together these used 32 vCPU-minutes."]}}